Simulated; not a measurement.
{"formula": "TcAl6", "space_group": "Cmcm", "property": "relaxed structure and formation energy", "method": {"name": "r²SCAN", "program": "dft", "known_error": "On alloys and other crystals with few anions or none in our tests, it missed measured formation enthalpies by 0.05 eV per atom and volumes by 1.5% on average. Its competing phases and elements may have used one too. Put on one zero, their energies agreed within 0.13 meV per atom in nine of ten, but about one magnetic run in fifty ended in another state."}, "notes": ["A learned potential took the relaxation's first steps, and DFT finished it. No distortion of lower symmetry was looked for, except any that an order of spins or orbitals brings, so the crystal may be unstable against one.", "The hull is built from a list of measured and predicted phases of these elements, in the same method. Most of those were relaxed by a learned potential and then loosely by DFT, which in a few left the potential's cell as it was.", "In our tests the cohesive energies of 22 transition metals missed by 0.4 eV per atom on average, and a compound carries its elements' errors in proportion.", "The density takes Tc's mass number as 98.", "The states at the Fermi level are averaged over about 0.1 eV.", "A label such as Al1 counts that element's sites, in the structure's order.", "The formation energy is relative to hcp Tc and fcc Al.", "Our list of phases has no other structure of this formula, so none was compared.", "Technetium has no stable isotope, so this crystal is radioactive."], "structure": {"cell": {"a": 7.585, "b": 6.549, "c": 8.958}, "sites": [["Tc", "4c", 0, 0.0423, 0.25], ["Al", "8e", 0.1761, 0, 0], ["Al", "8f", 0, 0.3652, 0.1002], ["Al", "8g", 0.1815, 0.7083, 0.25]], "relaxed_in": "r²SCAN", "before_relaxation": {"source": "a calculated one from the Materials Project", "space_group": "Cmcm", "cell": {"a": 7.571, "b": 6.536, "c": 8.977}, "sites": [["Tc", "4c", 0, 0.0425, 0.25], ["Al", "8e", 0.1758, 0, 0], ["Al", "8f", 0, 0.3656, 0.1006], ["Al", "8g", 0.1815, 0.7082, 0.25]]}}, "values": {"formation_energy_eV_per_atom": -0.28, "energy_above_hull_meV_per_atom": 14, "cohesive_energy_eV_per_atom": 4.25, "band_gap_eV": 0.0, "states_at_fermi_level_per_eV_per_atom": 0.22, "unenhanced_sommerfeld_coefficient_mJ_per_K2_per_mol_of_atoms": 0.51, "density_g_per_cm3": 3.88, "volume_Å3_per_atom": 15.89, "magnetic_order": "none", "dimensions_of_bonding": 3, "is_polar": false, "nearest_neighbours_Å": {"Tc–Al": 2.5}, "neighbours": {"Tc": "10 Al at 2.50 to 2.65 Å", "Al1": "2 Tc at 2.62 Å and 9 Al at 2.67 to 2.94 Å", "Al2": "1 Tc at 2.50 Å and 10 Al at 2.52 to 2.96 Å", "Al3": "2 Tc at 2.58 and 2.65 Å and 9 Al at 2.75 to 2.96 Å"}, "lowest_mixture_of_other_formulas": [{"formula": "TcAl4", "space_group": "Cm", "share_of_atoms": 0.536, "formation_energy_eV_per_atom": -0.4, "structure_is_from": "the Materials Project"}, {"formula": "TcAl12", "space_group": "Im-3", "share_of_atoms": 0.464, "formation_energy_eV_per_atom": -0.172, "structure_is_from": "the Materials Project"}], "energy_above_that_mixture_meV_per_atom": 14}, "measured": ["Measured: density 3.83 g/cm³ (X-ray)."], "notes_on_the_results": {"notes": ["The relaxed crystal is itself among the listed phases, one from the Materials Project, and the Materials Project or the COD lists a sample in its space group.", "No lower state came from starting with parallel or opposed spins.", "Its electrons could fill whole bands, but these overlap the next by at least 1.49 eV."]}, "run_times": {"relaxation_and_ground_state": ["r²SCAN single point, 6 runs (14 atoms): from 9 s (144 k-points, light settings) to 21 s (144 k-points, spin-polarised, light settings) on 4 vCPUs (AMD EPYC), summing to 85 s.", "r²SCAN single point, 5 runs: from 7 s (14 atoms, 400 k-points) to 13 s (28 atoms, 72 k-points, spin-polarised, light settings) on 16 vCPUs (AMD EPYC), summing to 50 s.", "r²SCAN relaxation, 2 runs (14 atoms): 7 s (192 k-points, 5 steps) and 10 s (400 k-points, 4 steps) on 16 vCPUs (AMD EPYC).", "r²SCAN single point with band energies (14 atoms, 216 k-points, bands at 187 k-points): 9 s on 16 vCPUs (AMD EPYC).", "Together these used 26 vCPU-minutes."]}}